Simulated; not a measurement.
{"formula": "Rb3KAu6S5", "space_group": "P31m", "property": "orbital make-up of the electronic states", "method": {"name": "r²SCAN+rVV10, with Löwdin's projections of the states", "program": "our DFT code", "known_error": "In our tests on 61 crystals, our DFT code and VASP agreed within 0.05 eV on a centre and 1 point on a share nine times in ten, but another choice of orbitals often changes a share by 10 to 60% of itself, and typically moves a centre by 0.1 eV, or by 0.3 for an early metal's d and 0.7 for a metal's p."}, "notes": ["Our DFT code projects the states on free atoms' orbitals, made orthogonal by Löwdin's method, and our own script averages over energy, so counts and shares are approximate.", "A shell's centre is the mean energy of the middle 80% of its filled states, over all its element's atoms, and its marks are the means around their 10% and 90% points. Its count includes its share of the bonds, so a formally empty shell has one too.", "Energies are from the valence-band top, and states are counted down to −12 eV, or −17 for Rb 4p, K 3p and S 3p. A shell may have gaps between its marks, so its centre is a mean and needn't be a level. Weight in a distant band can pull a mark far out, and the centre too.", "The shares of the highest filled and the lowest empty state are means over any states that are degenerate with them. Those within 0.3 eV can differ, since a flatter band nearby can outweigh that state.", "These states are calculated without spin–orbit coupling, which would split Au 5d and Rb 4p.", "The remaining notes are on the crystal's structure and ground state.", "The gap in r²SCAN+rVV10 is typically 20 to 30% too narrow, by our tests."], "caution": "Some of these results are doubtful; see the notes after them.", "structure": {"cell": {"a": 10, "c": 4.896}, "sites": [["Rb", "3c", 0.406, 0, 0], ["K", "1a", 0, 0, 0.3145], ["Au", "6d", 0.1722, 0.725, 0.524], ["S", "2b", "1/3", "2/3", 0.274], ["S", "3c", 0.7646, 0, 0.7773]], "relaxed_in": "r²SCAN+rVV10", "starting_structure": "a calculated one, made by putting other elements into a structure from the Materials Project or the Crystallography Open Database and relaxing it with the learned potential PET-OMat"}, "values": {"filled_shells": {"Rb 4p": {"electrons_per_atom": 6.0, "centre_eV": -10.75, "lower_mark_eV": -10.8, "upper_mark_eV": -10.7}, "K 3p": {"electrons_per_atom": 6.0, "centre_eV": -13.34, "lower_mark_eV": -13.4, "upper_mark_eV": -13.1}, "Au 5d": {"electrons_per_atom": 9.6, "centre_eV": -3.19, "lower_mark_eV": -5.0, "upper_mark_eV": -1.7}, "S 3p": {"electrons_per_atom": 4.8, "centre_eV": -2.65, "lower_mark_eV": -5.8, "upper_mark_eV": -0.3}}, "shares_within_0.3_eV_of_the_valence_band_top_percent": {"S 3p": 69, "Au 5d": 24, "the rest": 7}, "shares_within_0.3_eV_of_the_conduction_band_bottom_percent": {"S 3p": 7, "Au 5d": 2, "the rest": 91}, "shares_of_the_highest_filled_state_percent": {"S 3p": 73, "Au 5d": 23, "the rest": 4}, "shares_of_the_lowest_empty_state_percent": {"S 3p": 7, "Au 5d": 1, "the rest": 92}}, "ground_state": {"method": "r²SCAN+rVV10", "program": "our DFT code", "energy_above_hull_meV_per_atom": 24, "magnetic_order": "none"}, "notes_on_the_results": {"notes": ["The highest energy at which Rb 4p holds most of the states is −10.62 eV, and the next band begins 4.40 eV above that. The highest energy at which K 3p holds most of the states is −13.22 eV, and the next band begins 0.55 eV above that.", "The rest of the states lies in shells that aren't named, such as most elements' outer s, or in no orbital, as between the atoms. At the conduction-band bottom it is so large that the named shells are a poor description. Most metals' empty p shells aren't projected on, so their neighbours' counts and shares take in part of that weight."]}, "run_times": {"this_property": ["Our DFT code, r²SCAN+rVV10 single point with density of states (15 atoms, 45 k-points, 588-point k-mesh for the density of states): 37 s on 16 vCPUs (AMD EPYC)."]}}